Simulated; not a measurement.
{"material": "amorphous SiO₂/largely crystalline HfO₂ with an oxide layer of Sc, at 3.6×10¹⁴ cations/cm²", "family": "thinner and thicker dipole layers between amorphous silica and largely crystalline hafnia", "design": {"dopant": "Sc", "codopant": null, "share": 50, "cations": 4}, "added_cations_1e14_per_cm2": {"Sc": 3.63}, "method": "Learned potentials made this structure. NEP89 quenched the two films, and PET-MAD relaxed them, and then, with every mass set to 25 u, melted the middle of the stack at 5000 K, held it at 3200 K for 4.5 ps, cooled it to 1400 K in 9 ps and then to 100 K, and relaxed it. r²SCAN at 500 eV (PAW, Γ point, dipole correction) then relaxed it for up to 12 steps, towards 0.12 eV/Å. Atoms tagged 0 stayed where the potentials put them, and those tagged 2 moved as one body. The undoped stacks' and crystalline oxides' values were calculated beforehand in the DFT code, with the same PAW files. A threshold shift is the vacuum step of a blank, which is the same stack with a layer of HfO₂, less this stack's. The blank's layer has as many cations as this one. What HSE06 adds to the blank is taken from a blank with eight. No cell was tested for whether bonds still join the silica to the hafnia.", "check_against_measurements": "At this dose the method failed its check. With La, Al and Y, mean shifts from the blank were 0.165 V off, where predicting no shift gives 0.166, though the three came out in the measured order. From the stack with no layer, which wasn't the check's zero, they were 0.05 V off. The measured values were interpolated or scaled from other doses, and the other elements and quantities are unchecked at this one. Measured with Sc alone, in other stacks: −0.05 V for a whole film of its oxide, with fixed charge taken out (Adachi et al., ECS Transactions 11(4), 157, 2007).", "limits": "There is no silicon channel, gate metal or fixed charge, and the layer was put at the interface by hand. The potentials have no explicit long-range electrostatics. PET-MAD's energies favour large dipoles more than r²SCAN's do, so it probably exaggerates differences between layers. The slab's free faces can set its gap. The melt's height is fixed by an assumed volume for each oxide, which the added thickness mostly repeats.", "note": "This is one small glass. Its step scatters from glass to glass by 0.6 to 1.2 V, depending on the layer, so only the mean of many is a prediction. A state's shares are as the DFT code divides it among the atoms, and another division would give other shares.", "zero_of_the_shifts": "The blank only adds HfO₂ to HfO₂, which should shift nothing, yet its vacuum step lies 0.21 ± 0.05 V from that of the stack with no layer, for an unknown cause. So the zero of these shifts is unsure by about that much, and those from the blank were mostly more negative than the measured ones. This layer's mean shift is negative from the blank and positive from the stack with no layer, so the calculation doesn't show which way it moves a threshold.", "threshold_shift_of_all_cells_V": {"mean": -0.007, "standard_error": 0.067, "cells": 128, "mean_from_the_stack_with_no_layer": 0.206}, "r2SCAN": {"vacuum_step_hafnia_less_silica_eV": -2.254, "slab_gap_eV": 3.59, "highest_filled_state_shares": {"O": 0.94, "Si": 0.04, "Hf": 0.0, "Sc": 0.02}, "lowest_empty_state_shares": {"O": 0.41, "Si": 0.0, "Hf": 0.58, "Sc": 0.01}, "threshold_shift_V": 1.929, "largest_force_left_eV_per_angstrom": 0.05, "dopants": {"Sc": {"effective_coordination_number": 4.67, "oxygen_bond_angstrom": 2.045, "share_of_its_oxygens_on_Si": 0.37, "share_of_its_oxygens_on_Hf": 0.79}}, "Si_O_Si_bridges": 43, "oxygens_on_one_Si": 10, "O_O_bonds": 0}, "structure_from_the_learned_potentials": {"cell_angstrom": [10.5, 10.5, 28.0], "elements": "O Si O O O O Si O O O Si O O O Si O O Si O Si O Si O O O Si O Si Si O Si Si O O O O Si O O O O O Si O O O O O Si Si Si Si O O O O O O O O Si O O Si Si Si O O Si O Si O Hf O O O Hf Hf Hf O O O Hf Hf O O O Hf Hf O O Hf O O O O Hf O O Hf Hf Hf O O O O O O Hf O Hf O O O O O Hf O Hf Hf O Hf O Hf O O O O O O Hf O Hf O O O O O Hf Hf O O O O O O O Sc Sc O O O Sc Sc", "tags": "1010111101100101101110101000101111011100001000010010101001000001011011002222222111221221121211111221122211222111212121212121212122112212121112111111111111", "positions_angstrom": [[6.895, 3.015, 13.546], [9.276, 6.598, 8.972], [1.231, 10.374, 10.51], [2.996, 5.014, 5.255], [4.793, 3.877, 11.99], [7.041, 7.74, 11.338], [0.616, 4.418, 13.284], [9.936, 2.173, 15.22], [1.563, 6.036, 6.986], [8.85, 6.15, 10.438], [10.442, 0.094, 11.469], [9.256, 2.443, 7.54], [2.486, 1.594, 8.98], [7.793, 9.35, 13.306], [8.118, 1.306, 7.429], [9.169, 0.865, 10.752], [3.048, 8.384, 14.037], [5.619, 5.34, 8.526], [0.207, 0.845, 12.895], [2.74, 0.355, 10.02], [7.015, 2.592, 11.009], [3.418, 9.474, 7.51], [2.755, 4.764, 10.394], [8.483, 7.932, 8.454], [3.669, 0.686, 11.281], [4.455, 5.193, 5.958], [5.246, 6.572, 5.596], [1.819, 4.564, 6.323], [6.693, 9.125, 12.122], [4.248, 5.209, 7.616], [0.61, 1.584, 14.267], [1.337, 3.833, 10.394], [3.973, 6.531, 12.086], [9.639, 4.4, 13.907], [0.328, 7.123, 8.919], [7.129, 5.147, 12.077], [9.242, 8.579, 13.281], [4.097, 4.163, 16.868], [0.644, 3.569, 8.827], [4.739, 2.2, 7.672], [10.146, 8.079, 6.545], [4.772, 8.794, 6.934], [7.987, 6.48, 11.748], [6.522, 4.073, 8.007], [7.016, 1.912, 6.395], [3.622, 9.763, 9.112], [6.17, 6.789, 8.054], [6.722, 10.417, 11.135], [5.922, 2.996, 6.916], [5.887, 7.631, 6.681], [7.573, 1.147, 10.455], [8.675, 8.676, 7.028], [10.001, 9.098, 11.937], [8.685, 10.321, 7.077], [1.431, 2.946, 13.738], [0.257, 4.085, 6.22], [2.465, 3.141, 6.844], [1.772, 2.496, 11.134], [2.119, 8.528, 7.363], [7.323, 1.287, 8.844], [10.026, 3.853, 7.673], [3.101, 0.407, 6.776], [5.366, 3.873, 5.656], [4.112, 5.211, 11.153], [0.922, 7.451, 7.425], [6.516, 3.644, 12.143], [0.486, 4.559, 11.632], [9.201, 5.213, 8.074], [4.332, 7.553, 13.338], [5.288, 5.432, 10.073], [3.167, 1.871, 7.524], [7.318, 8.254, 6.191], [9.598, 2.391, 21.215], [8.243, 9.395, 22.676], [2.992, 5.89, 22.685], [8.242, 5.89, 22.677], [9.61, 5.89, 21.208], [6.941, 4.138, 22.314], [9.61, 9.392, 21.206], [1.313, 7.313, 16.633], [4.075, 0.89, 16.956], [1.559, 5.555, 13.966], [1.696, 7.64, 22.315], [6.947, 7.641, 22.306], [1.375, 5.997, 18.905], [8.184, 0.655, 20.725], [5.793, 2.393, 22.743], [8.111, 3.613, 14.988], [8.102, 7.852, 18.613], [2.934, 4.133, 20.734], [3.983, 1.363, 13.98], [1.688, 0.643, 22.322], [9.2, 4.196, 17.006], [4.057, 9.291, 19.033], [9.052, 5.877, 19.006], [4.622, 6.494, 14.578], [3.584, 10.397, 15.042], [0.54, 2.391, 22.745], [5.463, 4.138, 20.93], [5.452, 2.577, 17.367], [2.776, 4.183, 18.504], [4.358, 5.891, 21.213], [0.214, 4.138, 20.932], [5.802, 5.896, 22.735], [1.759, 9.563, 17.855], [9.371, 9.389, 19.187], [2.947, 7.643, 20.731], [5.462, 0.645, 20.93], [4.346, 2.392, 21.222], [4.112, 2.484, 19.069], [2.886, 0.643, 18.582], [6.29, 4.488, 17.948], [5.804, 9.389, 22.736], [1.283, 4.314, 17.034], [5.473, 7.642, 20.919], [10.059, 8.856, 14.648], [6.941, 0.644, 22.314], [9.444, 2.413, 19.009], [4.358, 9.392, 21.214], [0.152, 9.298, 16.495], [2.984, 2.394, 22.703], [2.713, 7.553, 18.541], [8.185, 4.132, 20.726], [8.01, 3.933, 18.662], [0.551, 5.894, 22.739], [3.896, 7.335, 16.939], [2.992, 9.394, 22.687], [1.671, 2.19, 18.363], [0.214, 0.645, 20.931], [2.933, 0.654, 20.736], [5.496, 5.784, 16.5], [6.987, 5.189, 15.422], [1.689, 4.138, 22.321], [8.234, 2.393, 22.694], [3.916, 5.874, 19.089], [0.225, 7.642, 20.922], [6.88, 2.127, 18.799], [8.198, 7.643, 20.721], [8.311, 0.614, 18.612], [0.018, 5.863, 17.444], [6.495, 7.203, 17.567], [0.55, 9.388, 22.738], [7.042, 2.363, 16.232], [5.203, 9.467, 15.566], [1.452, 0.493, 15.242], [9.704, 0.44, 17.147], [8.904, 6.997, 12.994], [0.076, 2.537, 17.164], [2.557, 6.704, 15.155], [9.422, 7.726, 17.131], [5.259, 8.767, 12.812], [7.01, 9.634, 18.251], [5.34, 8.924, 17.362], [3.312, 2.24, 12.344]]}, "structure_after_r2SCAN": {"cell_angstrom": [10.5, 10.5, 28.0], "elements": "O Si O O O O Si O O O Si O O O Si O O Si O Si O Si O O O Si O Si Si O Si Si O O O O Si O O O O O Si O O O O O Si Si Si Si O O O O O O O O Si O O Si Si Si O O Si O Si O Hf O O O Hf Hf Hf O O O Hf Hf O O O Hf Hf O O Hf O O O O Hf O O Hf Hf Hf O O O O O O Hf O Hf O O O O O Hf O Hf Hf O Hf O Hf O O O O O O Hf O Hf O O O O O Hf Hf O O O O O O O Sc Sc O O O Sc Sc", "tags": "1010111101100101101110101000101111011100001000010010101001000001011011002222222111221221121211111221122211222111212121212121212122112212121112111111111111", "positions_angstrom": [[6.594, 2.786, 13.4], [9.276, 6.598, 8.972], [1.13, 10.295, 10.354], [2.996, 5.014, 5.255], [4.649, 3.877, 11.917], [6.907, 7.664, 11.288], [0.294, 4.397, 13.168], [9.542, 1.967, 14.865], [1.563, 6.036, 6.986], [8.754, 6.126, 10.4], [10.378, 0.007, 11.365], [9.256, 2.443, 7.54], [2.486, 1.594, 8.98], [7.655, 9.271, 13.241], [8.118, 1.306, 7.429], [9.095, 0.852, 10.772], [2.741, 8.446, 13.675], [5.619, 5.34, 8.526], [0.319, 0.692, 12.769], [2.665, 0.314, 9.988], [6.908, 2.572, 10.913], [3.418, 9.474, 7.51], [2.637, 4.7, 10.352], [8.483, 7.932, 8.454], [3.491, 0.623, 11.332], [4.455, 5.193, 5.958], [5.246, 6.572, 5.596], [1.819, 4.564, 6.323], [6.562, 9.068, 12.039], [4.248, 5.209, 7.616], [0.418, 1.572, 14.103], [1.22, 3.8, 10.372], [3.771, 6.568, 11.87], [9.301, 4.327, 13.779], [0.328, 7.123, 8.919], [7.027, 5.057, 12.051], [9.111, 8.513, 13.191], [3.596, 3.831, 16.513], [0.644, 3.569, 8.827], [4.739, 2.2, 7.672], [10.146, 8.079, 6.545], [4.772, 8.794, 6.934], [7.859, 6.41, 11.695], [6.522, 4.073, 8.007], [7.016, 1.912, 6.395], [3.622, 9.763, 9.112], [6.17, 6.789, 8.054], [6.644, 10.376, 11.076], [5.922, 2.996, 6.916], [5.887, 7.631, 6.681], [7.507, 1.118, 10.44], [8.675, 8.676, 7.028], [9.87, 9.032, 11.845], [8.685, 10.321, 7.077], [1.131, 2.993, 13.632], [0.257, 4.085, 6.22], [2.465, 3.141, 6.844], [1.605, 2.452, 11.106], [2.119, 8.528, 7.363], [7.323, 1.287, 8.844], [10.026, 3.853, 7.673], [3.101, 0.407, 6.776], [5.366, 3.873, 5.656], [3.989, 5.2, 11.055], [0.922, 7.451, 7.425], [6.346, 3.581, 12.044], [0.271, 4.526, 11.521], [9.201, 5.213, 8.074], [4.074, 7.582, 13.129], [5.23, 5.399, 10.054], [3.167, 1.871, 7.524], [7.318, 8.254, 6.191], [9.041, 2.064, 20.824], [7.686, 9.068, 22.284], [2.435, 5.564, 22.294], [7.686, 5.563, 22.286], [9.054, 5.562, 20.817], [6.384, 3.811, 21.923], [9.054, 9.065, 20.815], [0.799, 7.074, 16.472], [3.702, 0.56, 16.724], [1.171, 5.588, 13.821], [1.139, 7.313, 21.924], [6.391, 7.314, 21.915], [0.851, 5.638, 18.618], [7.627, 0.328, 20.334], [5.236, 2.066, 22.352], [7.818, 3.399, 14.807], [7.52, 7.499, 18.244], [2.378, 3.806, 20.343], [3.857, 1.493, 13.96], [1.131, 0.316, 21.931], [8.771, 3.926, 16.688], [3.507, 8.984, 18.689], [8.517, 5.553, 18.653], [4.227, 6.485, 14.351], [3.262, 10.396, 14.714], [-0.017, 2.064, 22.354], [4.906, 3.811, 20.539], [4.954, 2.321, 17.098], [2.244, 3.87, 18.135], [3.801, 5.564, 20.822], [-0.342, 3.811, 20.541], [5.246, 5.569, 22.344], [1.176, 9.298, 17.657], [8.884, 9.048, 18.687], [2.39, 7.316, 20.34], [4.905, 0.318, 20.539], [3.789, 2.065, 20.831], [3.593, 2.197, 18.699], [2.37, 0.348, 18.237], [5.709, 4.224, 17.71], [5.247, 9.062, 22.345], [0.785, 3.978, 16.712], [4.916, 7.315, 20.528], [9.948, 8.756, 14.558], [6.384, 0.317, 21.923], [8.895, 2.092, 18.658], [3.801, 9.066, 20.823], [-0.513, 8.942, 16.551], [2.427, 2.067, 22.312], [2.166, 7.241, 18.214], [7.628, 3.805, 20.335], [7.466, 3.601, 18.25], [-0.006, 5.567, 22.348], [3.343, 7.142, 16.598], [2.435, 9.067, 22.296], [1.151, 1.893, 18.116], [-0.343, 0.318, 20.54], [2.376, 0.328, 20.345], [4.937, 5.496, 16.196], [6.468, 4.834, 15.226], [1.133, 3.811, 21.93], [7.678, 2.066, 22.303], [3.395, 5.578, 18.676], [-0.332, 7.314, 20.531], [6.244, 1.845, 18.646], [7.641, 7.316, 20.33], [7.664, 0.399, 18.186], [-0.461, 5.537, 17.13], [5.906, 6.928, 17.236], [-0.007, 9.061, 22.347], [6.891, 2.14, 16.334], [4.793, 9.316, 15.248], [1.314, 0.717, 15.184], [9.143, 0.232, 16.789], [8.775, 6.93, 12.939], [-0.396, 2.168, 16.87], [2.09, 6.889, 14.865], [8.792, 7.293, 16.73], [5.091, 8.746, 12.654], [6.467, 9.319, 17.948], [4.795, 8.69, 17.024], [3.163, 2.266, 12.275]]}, "run_times": ["melt and quench of 2 cells with the learned potential PET-MAD, 64 runs (154 atoms): 1,883 to 4,346 s each on 4 vCPUs (AMD EPYC, Intel Xeon).", "r²SCAN relaxation, 128 runs (154 atoms): 101 to 874 s each on 16 vCPUs (AMD EPYC, Intel Xeon).", "HSE06 single point, 4 runs (154 atoms): 328 to 434 s each on 16 vCPUs (AMD EPYC)."]}